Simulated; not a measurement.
{"formula": "SrCa2GaN", "space_group": "P4/mmm", "property": "magnetic ground state among collinear orders", "method": {"name": "r²SCAN+rVV10", "program": "dft", "known_error": "On metals with no moment on V to Ni or in an f shell in our tests, it told rightly whether a magnet has a net moment or is an antiferromagnet in 4 of 7, gave moments to 7 of 18 that have no magnetic order, and made weak magnets' moments several times too large. Its competing phases and elements may have used any of our builds. Put on one zero, their energies agreed within 0.13 meV per atom in nine of ten, but about one magnetic run in fifty ended in another state."}, "notes": ["The moments are spins alone, and a site's is that within a sphere whose radius is about 0.4 of its atom's shortest bond.", "r²SCAN+rVV10 can give a metal moments that are too large, or that the real one lacks, and can choose the wrong order."], "caution": "Some of these results are doubtful; see the notes after them.", "values": {"magnetic_order": "antiferromagnetic", "kind_of_order_is_decided_in_this_method": true, "net_moment_μB_per_formula_unit": 0.0, "site_moments_μB": {"Ga": [0.39, -0.39]}, "list_of_orders": [{"order": "the ground state's order (spins opposed in half of the Ga–Ga pairs at 4.83 Å and none at 5.24 Å)", "energy_meV_per_magnetic_atom": -47}, {"order": "spins opposed in 3/4 of the Ga–Ga pairs at 4.83 Å and none at 5.24 Å", "energy_meV_per_magnetic_atom": -47}, {"order": "spins opposed in all of the Ga–Ga pairs at 4.83 Å and none at 5.24 Å", "energy_meV_per_magnetic_atom": -40}, {"order": "spins opposed in half of the Ga–Ga pairs at 4.83 Å and all at 5.24 Å (0.2 μB on Ga)", "energy_meV_per_magnetic_atom": -32}, {"order": "parallel spins (0.2 μB on Ga)", "energy_meV_per_magnetic_atom": 0}]}, "structure": {"cell": {"a": 4.818, "c": 5.26}, "sites": [["Sr", "1a", 0, 0, 0], ["Ca", "2e", 0, 0.5, 0.5], ["Ga", "1c", 0.5, 0.5, 0], ["N", "1b", 0, 0, 0.5]], "relaxed_in": "r²SCAN+rVV10", "starting_structure": "a calculated one from the Alexandria database"}, "ground_state": {"method": "r²SCAN+rVV10", "program": "dft", "energy_above_hull_meV_per_atom": 92}, "notes_on_the_results": {"notes": ["By their coarse meshes of k-points, the list's energies can be several meV off.", "Spins are opposed in half of the Ga–Ga pairs at 4.82 Å and in none at 5.26 Å. The spins form alternating (100) layers, 4.8 Å apart.", "This is the lowest state found from eight collinear starts. The list's distances and energies, per Ga, are from rougher runs with fewer k-points, on the structure relaxed from parallel spins. With the two compared states relaxed and with the full k-points, this state lies 57 meV per Ga below parallel spins. The list leaves out further states, from −25 up."]}}